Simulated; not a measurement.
{"property": "how strain changes a hop's barrier", "host": "rock-salt TiN", "formula": "TiN", "defect": "Cu on a site of Ti paired with a vacancy of Ti", "symbol": "Cu_Ti–v_Ti", "method": "Plane-wave PAW DFT, in a supercell of 128 sites with 4×4×4 k-points, Methfessel–Paxton smearing of 0.2 eV and the defect's own symmetry, at 0 K and without vibrations, dispersion or spin–orbit coupling. The starts are the lowest form and the highest saddle of the lowest path for long-range travel that a search with elastic bands had found in r²SCAN, without strain and with an older build. That path keeps the vacancy within 4.3 Å of the guest. PBEsol relaxed the atoms to 0.005 eV/Å without strain, and to 0.01 at each strain of the series. The saddle, to twice those forces, came from a minimum-mode search on 2×2×2 k-points that tested its curvature and order once but not its ends, and was mostly followed by relaxations across that mode and our own Newton steps along it. r²SCAN and RPBE each moved the atoms again, without strain. Each method has its own lattice and elastic constants, and its cutoff's middle is 510 eV in PBEsol, 570 eV in r²SCAN and 510 eV in RPBE. Each relaxed cell was searched for lower electronic states of that symmetry. A strained one starts from the unstrained structure and magnetic order, so another form may come lower under strain. Dipoles come from the stress less the perfect supercell's, averaged over the defect's own symmetry.", "known_error": "This kind missed its check against measurements. The main methods missed five measured migration volumes, all small and four of them in metals, by 93% of their mean size on average, and one in its sign. PBEsol came within 15% on average of ten activation volumes of diffusion in Cu, Ag, Au and Al, but those are mostly the vacancy's formation. Five interstitials' anisotropies at rest in bcc metals came within 4% on average, though four were measured only as one range. No compound or saddle's anisotropy was checked. The k-mesh suits the barrier and the migration volume, in which its error mostly cancels, but is coarse for each state's own relaxation volume and dipole. ", "definitions": "Strain and stress are positive in tension. The conventional cell's a lies along x and its b in the plane of x and y, and tensors are listed as xx, yy, zz, yz, xz and xy. The elastic dipole is minus the formation energy's slope in the strain, with the atoms' chemical potentials fixed. The relaxation volume is that energy's slope in the pressure, where 1 Å³ is 6.24 meV/GPa. It's the crystal's change of volume at a fixed number of sites. An atom's listed neighbours are only its nearest, and may leave out bonds that are over about a tenth longer. So these volumes and the series leave out the new site that a vacancy's atom may take elsewhere, which its formation volume and enthalpy would include. The barrier is the saddle's energy over the lowest form's, which needn't lie beside it, and leaves out the defect's formation. The migration dipole is the saddle's less the mean over the lowest form's orientations, and a positive migration volume means that pressure raises the barrier. Under biaxial strain the crystal is a film on the named plane with a free face, and under uniaxial stress a bar along the named direction with free sides, both by linear elasticity. Slopes are for the printed orientation under each equivalent plane or direction. The series takes at each sign the one that lowers the energy most, as if the defect could turn, and does so for the form and the saddle separately, so it gives the easiest copy of this hop, which needn't be enough for long-range travel. The barrier's slopes hold only while a strain splits the lowest form's orientations by less than kT.", "notes": ["Another form lay within 0.15 eV of the lowest, and could fall below it under strain.", "At a biaxial strain of +1% in PBEsol, the saddle may have changed its form, as an atom moved 0.26 Å and its energy is 22 meV higher than the stresses account for."], "host_crystal": {"space_group": "Fm-3m", "a_b_c_Å": {"PBEsol": [4.204, 4.204, 4.204], "r²SCAN": [4.232, 4.232, 4.232], "RPBE": [4.274, 4.274, 4.274]}, "volume_per_atom_Å3": {"PBEsol": 9.29, "r²SCAN": 9.47, "RPBE": 9.76}, "bulk_modulus_GPa": {"PBEsol": 301, "r²SCAN": 296, "RPBE": 262}, "elastic_constants_in_PBEsol_GPa": {"C11": 644, "C12": 129, "C44": 173}}, "lowest_form": {"structure_in_PBEsol": {"point_group_within_0.04_Å": "4mm", "in_words": "One Cu has 1 N at 1.98 Å and 4 N at 2.18 Å, and lies 0.20 Å from a site of Ti, which in the perfect crystal has 6 neighbours at a mean 2.10 Å. A site of Ti, which in the perfect crystal has 6 neighbours at a mean 2.10 Å, is empty, with 6 N at 2.02 to 2.16 Å from its middle.", "nearest_atoms_Å": ["Cu 0.00 0.00 -2.00", "N 0.00 0.00 -0.02", "N 0.00 0.00 4.14", "N -2.16 0.00 2.00", "N 0.00 2.16 2.00", "N 0.00 -2.16 2.00", "N 2.16 0.00 2.00", "N 2.17 0.00 -2.21", "N 0.00 -2.17 -2.21", "N 0.00 2.17 -2.21", "N -2.17 0.00 -2.21"]}, "Bader_charges_and_volumes_in_PBEsol": "Cu +0.70 e and 9.1 Å³; the perfect host's N -1.73 e and 10.8 Å³; the perfect host's Ti +1.73 e and 7.8 Å³", "elastic_dipole_eV": {"PBEsol": [-3.9, -3.9, -7.5, 0.0, 0.0, 0.0], "r²SCAN": [-3.6, -3.6, -8.0, 0.0, 0.0, 0.0], "RPBE": [-2.7, -2.7, -6.3, 0.0, 0.0, 0.0]}, "relaxation_volume_Å3": {"PBEsol": -2.7, "r²SCAN": -2.8, "RPBE": -2.4}}, "saddle": {"structure_in_PBEsol": {"point_group_within_0.04_Å": "m", "in_words": "One Cu has 3 N at 1.91 to 2.00 Å, and lies 0.49 Å from a site of Ti, which in the perfect crystal has 6 neighbours at a mean 2.10 Å. One Ti lies between the sites, with 4 N at 1.82 to 2.02 Å. A site of Ti, which in the perfect crystal has 6 neighbours at a mean 2.10 Å, is empty, with 6 N at 2.07 to 2.32 Å from its middle. A second has the same distances. The host's other largest moves are N by 0.35 Å.", "nearest_atoms_Å": ["Cu -0.94 -1.69 -0.94", "Ti 0.24 0.14 0.24", "N -0.90 0.98 -0.90", "N 1.51 0.77 1.51", "N -0.69 -3.56 -0.69", "N -0.71 -1.31 -2.89", "N -2.89 -1.31 -0.71", "N 1.39 -1.29 -0.60", "N -0.60 -1.29 1.39", "N -0.70 2.90 1.39", "N 1.39 2.90 -0.70", "N 3.55 0.77 -0.69", "N 1.39 0.78 -2.85", "N -0.69 0.77 3.55", "N -2.85 0.78 1.39"]}, "Bader_charges_and_volumes_in_PBEsol": "Cu +0.59 e and 9.2 Å³; Ti +1.82 e and 8.5 Å³", "elastic_dipole_eV": {"PBEsol": [7.1, 7.4, 7.1, -2.4, 8.5, -2.4], "r²SCAN": [6.8, 7.9, 6.8, -2.5, 8.4, -2.5], "RPBE": [7.4, 8.6, 7.4, -2.3, 7.8, -2.3]}, "relaxation_volume_Å3": {"PBEsol": 3.8, "r²SCAN": 3.9, "RPBE": 4.8}}, "hop": {"largest_moves_between_its_ends": "Ti by (2.0, 0.0, -2.0) Å", "barrier_eV": {"PBEsol": 3.01, "r²SCAN": 2.9, "RPBE": 2.62}, "migration_dipole_eV": {"PBEsol": [12.2, 12.5, 12.2, -2.4, 8.5, -2.4], "r²SCAN": [11.9, 13.0, 11.9, -2.5, 8.4, -2.5], "RPBE": [11.3, 12.5, 11.3, -2.3, 7.8, -2.3]}, "migration_volume_Å3": {"PBEsol": 6.5, "r²SCAN": 6.6, "RPBE": 7.2}, "slopes_of_the_barrier": {"meV_per_%_of_biaxial_strain": {"(0 0 1), (1 0 0)": {"PBEsol": -197, "r²SCAN": -197, "RPBE": -187}, "(0 1 0)": {"PBEsol": -193, "r²SCAN": -182, "RPBE": -170}}, "meV_per_%_of_strain_under_uniaxial_stress": {"[1 0 0], [0 0 1]": {"PBEsol": -80, "r²SCAN": -75, "RPBE": -69}, "[0 1 0]": {"PBEsol": -84, "r²SCAN": -87, "RPBE": -83}}}, "classical_rates_with_an_assumed_prefactor_of_1e13_per_s": {"at_400_°C": {"log10_of_hops_per_s": {"PBEsol": -9.6, "r²SCAN": -8.7, "RPBE": -6.6}, "factor_at_1_GPa_of_pressure": {"PBEsol": 0.5, "r²SCAN": 0.49, "RPBE": 0.46}, "range_of_the_methods_in_decades": 3.0}}}, "agreement_of_the_methods": "Each of the defect's volumes and slopes has 3 methods. Of the 7 that aren't close to zero, they agree on every sign, and their range is a median 12% of the largest size.", "series_in_PBEsol": {"hydrostatic_pressure": {"volume_change_%": [-1.5, 0.0, 1.5], "pressure_GPa": [4.67, 0.0, -4.36], "lowest_form": {"mean_distance_from_Cu_to_its_5_nearest_N_Å": [2.125, 2.137, 2.148], "mean_distance_from_an_empty_site_of_Ti_to_its_neighbours_Å": [2.12, 2.136, 2.153]}, "saddle": {"mean_distance_from_Cu_to_its_3_nearest_N_Å": [1.964, 1.969, 1.973], "mean_distance_from_an_empty_site_of_Ti_to_its_neighbours_less_any_that_has_left_its_site_Å": [2.157, 2.172, 2.186]}, "barrier_eV": [3.199, 3.015, 2.831]}, "biaxial_strain_on_(0 0 1)_unless_another_is_named": {"strain_%": [-2.0, -1.0, 0.0, 1.0, 2.0], "stress_GPa": [-16.43, -7.69, 0.0, 6.76, 12.67], "volume_change_per_unit_strain": 1.6, "lowest_form": {"plane": ["(0 1 0)", "(0 1 0)", null, "(0 0 1)", "(0 0 1)"], "mean_distance_from_Cu_to_its_5_nearest_N_Å": [2.127, 2.132, 2.137, 2.164, 2.193], "mean_distance_from_an_empty_site_of_Ti_to_its_neighbours_Å": [2.106, 2.121, 2.136, 2.158, 2.181]}, "saddle": {"plane": ["(0 1 0)", "(0 1 0)", null, "(0 0 1)", "(0 0 1)"], "mean_distance_from_Cu_to_its_3_nearest_N_Å": [1.958, 1.964, 1.969, 1.993, 2.003], "mean_distance_from_an_empty_site_of_Ti_to_its_neighbours_less_any_that_has_left_its_site_Å": [2.14, 2.156, 2.172, 2.186, 2.202]}, "barrier_eV": [3.388, 3.214, 3.015, 2.876, 2.701]}, "uniaxial_stress_along_[1 0 0]_unless_another_is_named": {"strain_%": [-1.0, 0.0, 1.0], "stress_GPa": [-6.35, 0.0, 5.67], "volume_change_per_unit_strain": 0.67, "lowest_form": {"direction": ["[0 0 1]", null, "[1 0 0]"], "mean_distance_from_Cu_to_its_5_nearest_N_Å": [2.143, 2.137, 2.148], "mean_distance_from_an_empty_site_of_Ti_to_its_neighbours_Å": [2.133, 2.136, 2.146]}, "saddle": {"direction": ["[1 0 0]", null, "[0 1 0]"], "mean_distance_from_Cu_to_its_3_nearest_N_Å": [1.979, 1.969, 1.972], "mean_distance_from_an_empty_site_of_Ti_to_its_neighbours_less_any_that_has_left_its_site_Å": [2.164, 2.172, 2.178]}, "barrier_eV": [3.133, 3.015, 2.932]}}, "run_times": ["PBEsol relaxation and search for lower states of the perfect supercell, in the DFT code (128 atoms): 54 s on 32 vCPUs (AMD EPYC).", "PBEsol relaxation and search for lower states, in the DFT code (127 atoms): 264 s on 32 vCPUs (AMD EPYC).", "PBEsol relaxations and searches for lower states under strain of the perfect supercell, in the DFT code, 6 runs (128 atoms): 111 to 701 s each on 32 vCPUs (AMD EPYC).", "PBEsol relaxations and searches for lower states under strain, in the DFT code, 3 runs (127 atoms): 646 to 1,704 s each on 32 vCPUs (Intel Xeon).", "PBEsol saddle search, in the DFT code (127 atoms): 881 s on 32 vCPUs (Intel Xeon).", "PBEsol saddle search and search for lower states, in the DFT code (127 atoms): 466 s on 32 vCPUs (Intel Xeon).", "PBEsol saddle searches and searches for lower states under strain, in the DFT code, 3 runs (127 atoms): 830 to 6,358 s each on 32 vCPUs (AMD EPYC).", "r²SCAN relaxation and search for lower states of the perfect supercell, in the DFT code (128 atoms): 100 s on 32 vCPUs (AMD EPYC).", "r²SCAN relaxation and search for lower states, in the DFT code (127 atoms): 3,384 s on 32 vCPUs (Intel Xeon).", "r²SCAN saddle search and search for lower states, in the DFT code (127 atoms): 1,343 s on 32 vCPUs (Intel Xeon).", "RPBE relaxation and search for lower states of the perfect supercell, in the DFT code (128 atoms): 62 s on 32 vCPUs (AMD EPYC).", "RPBE relaxation and search for lower states, in the DFT code (127 atoms): 885 s on 32 vCPUs (Intel Xeon).", "RPBE saddle search and search for lower states, in the DFT code (127 atoms): 1,304 s on 32 vCPUs (Intel Xeon)."]}